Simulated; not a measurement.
{"formula": "K2NpCl6", "space_group": "C2/m", "property": "relaxed structure and formation energy", "method": {"name": "r²SCAN+U (U = 1 eV on Np)", "program": "dft", "known_error": "On 18 oxides and halides of Np and Pu in our tests, each left out of the fit of its elements' energies, it missed measured formation enthalpies by 0.04 eV per atom on average, but, partly against estimated enthalpies, it put some halides 0.05 to 0.27 too low."}, "notes": ["A learned potential took the relaxation's first steps, and DFT finished it. No distortion of lower symmetry was looked for, except any that an order of spins or orbitals brings, so the crystal may be unstable against one.", "The values with spin–orbit coupling rest on a further run, with no atom moved and the spins started along c. All the others leave it out.", "The hull is built from a list of measured and predicted phases of these elements, in the same method. Most of those were relaxed by a learned potential and then loosely by DFT, which in a few left the potential's cell as it was.", "The energies of the metals with a U, and of O₂, F₂ and Cl₂, each have a shift that is fitted to measured formation enthalpies.", "In our tests on halides, partly against estimated enthalpies, the method favoured trivalent Np too much, by up to 0.25 eV per atom, which bears on the energy above the hull.", "A label such as Cl1 counts that element's sites, in the structure's order.", "The formation energy is relative to bcc K, Np's fitted energy and Cl₂'s fitted energy.", "The moments on neptunium are the spins alone, without the orbital moment, which opposes the spin and is usually as large or larger. The real moments on neptunium, and their order, may be quite different, or they may vanish.", "Neptunium has no stable isotope, so this crystal is radioactive.", "The formation energy isn't corrected for spin–orbit coupling.", "In our tests on NpO₂ and PuO₂, the gap in r²SCAN+U was 0.9 to 1.4 eV too narrow (against the measured gaps in McCleskey et al., J. Appl. Phys. 113, 013515, 2013).", "With spin–orbit coupling a gap in r²SCAN+U is usually too narrow, so it needn't be nearer the real one than the gap without.", "r²SCAN+U can choose the wrong magnetic order, or give one to a crystal that really has none."], "caution": "Some of these results are doubtful; see the notes after them.", "values": {"formation_energy_eV_per_atom": -2.206, "energy_above_hull_meV_per_atom": 14, "band_gap_eV": 2.42, "gap_is_direct": false, "least_direct_gap_eV": 2.45, "density_g_per_cm3": 3.1, "volume_Å3_per_atom": 31.37, "magnetic_order": "ferromagnetic", "kind_of_order_is_decided_in_this_method": false, "net_moment_μB_per_formula_unit": 3.0, "band_gap_with_spin_orbit_eV": 2.32, "dimensions_of_bonding": 3, "is_polar": false, "nearest_neighbours_Å": {"Np–Cl": 2.61, "K–Cl": 3.14}, "neighbours": {"K": "7 Cl (1 at 3.14, 4 at 3.25 and 2 at 3.74 Å) [4 more Cl at 4.10 to 4.17 Å]", "Np": "6 Cl at 2.61 Å [NpCl₆ octahedron]", "Cl1": "1 Np at 2.61 Å and 3 K (1 at 3.14 and 2 at 3.74 Å)", "Cl2": "1 Np at 2.61 Å and 2 K at 3.25 Å"}, "lowest_mixture_of_other_formulas": [{"formula": "K2NpCl5", "space_group": "Pnma", "share_of_atoms": 0.667, "formation_energy_eV_per_atom": -2.386, "structure_is_by_analogy": true}, {"formula": "KNpCl6", "space_group": "P-31c", "share_of_atoms": 0.222, "formation_energy_eV_per_atom": -1.861, "structure_is_from": "Alexandria"}, {"formula": "KCl3", "space_group": "Pnma", "share_of_atoms": 0.111, "formation_energy_eV_per_atom": -1.182, "structure_is_from": "our own calculations"}], "energy_above_that_mixture_meV_per_atom": -70}, "structure": {"cell": {"a": 12.748, "b": 7.268, "c": 7.477, "beta": 125.4}, "sites": [["K", "4i", 0.2425, 0, 0.7245], ["Np", "2a", 0, 0, 0], ["Cl", "4i", 0.2417, 0, 0.1436], ["Cl", "8j", 0.0513, 0.25, 0.2913]], "relaxed_in": "r²SCAN+U (U = 1 eV on Np)", "before_relaxation": {"source": "a guess, made by putting other elements into another crystal's structure, and relaxing or resizing it with learned potentials", "space_group": "C2/m", "cell": {"a": 12.859, "b": 7.424, "c": 7.452, "beta": 125.24}, "sites": [["K", "4i", 0.2475, 0, 0.7249], ["Np", "2a", 0, 0, 0], ["Cl", "4i", 0.2371, 0, 0.1314], ["Cl", "8j", 0.0567, 0.2446, 0.2952]]}}, "notes_on_the_results": {"notes": ["The crystal lies 14 meV per atom above another structure of this formula, one from Alexandria in space group P2_1/c. That structure has a formation energy of −2.220 eV per atom and 32.3 Å³ per atom, and is listed with 18 atoms in its primitive cell. On its own mesh of k-points, that structure's gap is 2.5 eV in r²SCAN+U (a full calculation may find another magnetic order, and a gap that differs by about 1 eV).", "The relaxed crystal is itself among the listed phases, one built by analogy with a form of K₂PuCl₆.", "The magnetic order is undecided, since the lowest states are too close to rank with confidence. The spins lie 7.3 Å or more apart and hardly couple, so they would be paramagnetic at all but the lowest temperatures.", "The gap depends on the order: in r²SCAN+U and on the same k-points, another state, with opposed spins and no net moment, has a gap that is 0.09 eV wider.", "Occupations of the f shells' natural orbitals, out of 1 for each spin, with U = 1 eV on Np: Np, majority 1.00 × 3, 0.15 × 2, 0.14, 0.00 and minority 0.10 × 3, 0.03 × 3, 0.00. These 5f orbitals are found without spin–orbit coupling, which would mix them, so the real states are combinations of them.", "The electrons with a U may settle in several states, and this is the lowest that a search found in this cell.", "The band gap is indirect, from the zone-boundary point k = (1, 0, −0.5) to the zone-boundary point k = (0, 0, 0.5). Both edges of the gap belong to the majority spin. The least direct gap within one spin lies at the zone-boundary point k = (0, 0, 0.5). Here k is in the reciprocal axes of the conventional cell."]}, "run_times": {"relaxation_and_ground_state": ["The learned potential PET-OMat, first guess at the structure, which DFT may not use (9 atoms): 11 s on 4 vCPUs (Intel Xeon).", "r²SCAN+U single point, 14 runs: from 17 s (9 atoms, 3×3×3 k-mesh, light settings) to 70 s (18 atoms, 18 k-points, spin-polarised, light settings) on 4 vCPUs (Intel Xeon), summing to 8.9 min.", "r²SCAN+U single point, 5 runs (spin-polarised): from 9 s (18 atoms, 16 k-points, light settings) to 27 s (9 atoms, 144 k-points) on 16 vCPUs, summing to 96 s.", "r²SCAN+U search for the lowest filling of the orbitals, 2 runs (9 atoms, 2×2×2 k-mesh, spin-polarised, light settings): 21 to 91 s each on 4 vCPUs (Intel Xeon).", "r²SCAN+U relaxation (9 atoms, 3×3×3 k-mesh, spin-polarised, 8 steps): 34 s on 16 vCPUs (AMD EPYC).", "r²SCAN+U single point with band energies, 3 runs (9 atoms, 144 k-points, spin-polarised): from 16 s (bands at 20 k-points) to 47 s (bands at 33 k-points) on 16 vCPUs, summing to 1.8 min.", "r²SCAN+U single point with band energies (9 atoms, 3×3×3 k-mesh, bands at 14 k-points, spin-polarised): 65 s on 4 vCPUs (Intel Xeon).", "r²SCAN+U+SOC single point with band energies, 2 runs (9 atoms, 3×3×3 k-mesh): 28 s (bands at 14 k-points) and 4.2 min (with a search for the band edges over many further k-points) on 16 vCPUs.", "Together these used 3.1 vCPU-hours."]}}